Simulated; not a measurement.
{"formula": "Sr2Sb2O2Se3", "space_group": "C2/m", "property": "elastic stiffness", "method": {"name": "r²SCAN, from the stresses under strains of about 1% with the atoms relaxed, at 0 K", "program": "dft", "known_error": "In our tests of r²SCAN on semiconductors and insulators without moments, the bulk modulus was typically 6% from the measured one (167 crystals), and the shear modulus 4%, mostly too high (57)."}, "notes": ["The constants are the independent ones, in Voigt's notation, with x along a and y in the plane of a and b.", "The first three moduli are a polycrystal's, as Hill's means of Reuss's and Voigt's bounds, and they give the sound speeds and the Debye temperature. The hydrostatic bulk modulus is a single crystal's, in the limit of zero pressure. The minimum conductivity is Cahill's estimate of what vibrations alone would carry in the same solid fully disordered, at high temperature, and isn't the crystal's.", "An elastically stable crystal can still have unstable vibrations.", "The values leave out spin–orbit coupling.", "The remaining notes are on the crystal's structure and ground state.", "A measured crystal that otherwise matches it is reported with a distortion to a lower symmetry, which the calculated one lacks."], "caution": "The crystal's structure or ground state is in some doubt; see the notes after the results.", "values": {"bulk_modulus_GPa": 42.1, "shear_modulus_GPa": 21.4, "young_modulus_GPa": 54.9, "poisson_ratio": 0.28, "elastically_stable": true, "elastic_constants_GPa": {"C11": 60.9, "C12": 29.9, "C13": 26.2, "C22": 101, "C23": 20.4, "C33": 80.4, "C44": 18.5, "C55": 32.2, "C66": 11.2, "C15": 6.9, "C25": 8.6, "C35": 10.6, "C46": -1.6}, "density_g_per_cm3": 5.29, "hydrostatic_bulk_modulus_GPa": 40.4, "bulk_modulus_bounds_GPa": [40.4, 43.9], "shear_modulus_bounds_GPa": [19.4, 23.4], "universal_anisotropy_index": 1.1, "bulk_over_shear_modulus": 1.97, "young_moduli_along_x_y_z_GPa": [46.6, 84.4, 66.8], "linear_compressibilities_along_x_y_z_per_TPa": [10.8, 5.6, 8.36], "longitudinal_sound_speed_km_per_s": 3.65, "transverse_sound_speed_km_per_s": 2.01, "mean_sound_speed_km_per_s": 2.24, "debye_temperature_K": 231, "minimum_lattice_thermal_conductivity_W_per_m_K": 0.51}, "structure": {"cell": {"a": 13.394, "b": 4.036, "c": 9.561, "beta": 123.43}, "sites": [["Sr", "4i", 0.1021, 0, 0.3938], ["Sb", "4i", 0.3082, 0, 0.8553], ["O", "4i", 0.3137, 0, 0.6547], ["Se", "2a", 0, 0, 0], ["Se", "4i", 0.3686, 0, 0.2966]], "relaxed_in": "r²SCAN", "starting_structure": "a calculated one from the Alexandria database"}, "ground_state": {"method": "r²SCAN", "program": "dft", "energy_above_hull_meV_per_atom": 0, "magnetic_order": "none"}, "notes_on_the_results": {"notes": ["The remaining notes are on the crystal's structure and ground state.", "Without spin–orbit coupling, a narrow gap in r²SCAN of a compound of Sb, Te, Hg or Tl can be too wide as well as too narrow."]}, "run_times": {"this_property": ["r²SCAN relaxation in a fixed cell for the elastic constants, 9 runs (9 atoms, 240 k-points): from 15 s (3 steps) to 41 s (6 steps) on 16 vCPUs (AMD EPYC), summing to 4.2 min.", "r²SCAN single point for the elastic constants (9 atoms, 240 k-points): 17 s on 4 vCPUs (AMD EPYC).", "Together these used 68 vCPU-minutes."]}}